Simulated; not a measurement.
{"formula": "Cs3LaTm2Se6", "space_group": "C2/m", "property": "refractive index and optical absorption", "method": {"name": "r²SCAN+rVV10 by independent particles, moved to HSE06's gap, without excitons, local fields, phonons or spin–orbit coupling", "program": "our DFT code", "known_error": "We have no test with 4f electrons held in the core, and in our tests on 54 other crystals with direct gaps over 1.2 eV, it missed the refractive index measured below the gap by 3% on average."}, "notes": ["The 4f electrons of Tm are held in the core, so every transition from or to them is missing, and the real crystal can absorb light below these onsets. r²SCAN+rVV10 misplaces the f levels of La, so the transitions from or to them are unreliable.", "The onsets share the error of HSE06's gap. In our tests on six semiconductors with 4f electrons in the core, HSE06's gap was narrower than the measured one, mostly an edge of absorption, by 0.35 eV on average and by up to 0.6.", "Coordinates of k are in the reciprocal axes of the conventional cell.", "The remaining notes are on the crystal's structure and ground state.", "Tm is calculated as trivalent, with its 4f electrons held in the core, so their moment and levels are left out. Its PAW file is pslibrary's, regenerated with an added f projector that was set by agreement with VASP.", "Tm's empty 4f level may really lie below the conduction band, and narrow the gap.", "The gap in r²SCAN+rVV10 is usually too narrow, unless a real 4f level lies inside it."], "structure": {"cell": {"a": 7.364, "b": 12.751, "c": 8.662, "beta": 106.48}, "sites": [["Cs", "2a", 0, 0, 0], ["Cs", "4g", 0, 0.3371, 0], ["La", "2d", 0, 0.5, 0.5], ["Tm", "4h", 0, 0.167, 0.5], ["Se", "4i", 0.2128, 0, 0.6859], ["Se", "8j", 0.2373, 0.3254, 0.6876]], "relaxed_in": "r²SCAN+rVV10", "starting_structure": "a calculated one from the Alexandria database"}, "values": {"refractive_index_at_long_wavelengths": 2.27, "electronic_permittivity": 5.13, "refractive_index_at_589_nm": 2.4, "refractive_index_at_589_nm_by_polarisation": {"perpendicular to the ab plane": 2.34, "along b": 2.43, "along a": 2.44}, "birefringence_at_long_wavelengths": 0.07, "birefringence_at_589_nm": 0.097, "abbe_number": 11, "onset_of_direct_absorption_at_1_per_μm_eV": 3.27, "onset_above_band_gap_eV": 0.57, "onset_of_direct_absorption_at_10_per_μm_eV": 3.43, "direct_absorption_at_589_nm_per_μm": 0, "efficiency_of_an_ideal_solar_cell_0.5_μm_thick_by_direct_absorption_percent": 2.1}, "ground_state": {"method": "r²SCAN+rVV10", "program": "our DFT code", "energy_above_hull_meV_per_atom": 9, "magnetic_order_without_4f_moments": "none"}, "notes_on_the_results": {"notes": ["Every transition is moved up by 0.50 eV, which makes the least direct gap 3.08 eV, as in HSE06. The band gap in HSE06 is 2.70 eV, and without phonons nothing is absorbed between the two.", "The transition across r²SCAN+rVV10's least direct gap, at a point near k = (0.5, 0.39, −0.5), is weak: its Kane energy 2|p|²/m is 0.04 eV, as a mean over polarisations. The first transition at that point whose mean Kane energy is 1 eV or more lies 0.25 eV higher.", "The polarisations' onsets lie close together: their spread, from where one reaches 1 per μm to where all do, is 0.03 eV.", "Up to 10 eV, the mean ε₂, smoothed by 0.1 eV, has peaks of 5.8 at 4.1 eV and 8.3 at 7.1 eV.", "Sunlight (AM1.5G) offers 4.0 mA/cm² above the band gap of 2.70 eV, of which a film 500 nm thick on a mirror, with no reflection at its front, absorbs 1.0 by direct transitions. With only the radiative loss of a perfect absorber with that gap, a film's efficiency would be 2.1%. With so indirect a gap a real film also absorbs with a phonon's help, as silicon does, and could be far more efficient."]}, "run_times": {"this_property": ["Our DFT code, HSE06 single point with band energies (12 atoms, 3×3×3 k-mesh, bands at 7 k-points): 4.3 min on 16 vCPUs (Intel Xeon).", "Our DFT code, r²SCAN+rVV10 single point with independent-particle optics (12 atoms, 48 k-points, 168 bands, k·p interpolation between the k-points): 3.3 min on 4 vCPUs (Intel Xeon).", "Our DFT code, r²SCAN+rVV10 single point with independent-particle optics (12 atoms, 48 k-points, 1 k-point for the optics, 50 empty bands): 70 s on 4 vCPUs (Intel Xeon).", "Together these used 88 vCPU-minutes."]}}